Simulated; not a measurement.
{"formula": "BaSrRuO4", "space_group": "I4mm", "property": "magnetic moments under pressure", "method": {"name": "r²SCAN, from cells of slightly less and more volume with the shape and atoms relaxed, at 0 K", "program": "dft", "known_error": "In our tests of r²SCAN on three strongly magnetic metals, the net moment's fall with pressure was within 12% of the measured one in two of them, but three times too small in YFe₂, and in 29 crystals whose d ln m/d ln V was 1 or more, another meta-GGA found no magnetic order in half, and typically differed by a factor of two in the rest."}, "notes": ["The remaining notes are on the crystal's structure and ground state.", "Without a U, r²SCAN can turn an insulating oxide or halide with moments into a metal.", "r²SCAN can give a metal moments that are too large, or that the real one lacks, and can choose the wrong order."], "caution": "The crystal's structure or ground state is in some doubt; see the notes after the results.", "values": {"log_moment_slope_with_log_volume": 0.19, "hydrostatic_bulk_modulus_GPa": 131}, "structure": {"cell": {"a": 3.945, "c": 13.063}, "sites": [["Ba", "2a", 0, 0, 0], ["Sr", "2a", 0, 0, 0.291], ["Ru", "2a", 0, 0, 0.649], ["O", "2a", 0, 0, 0.4887], ["O", "2a", 0, 0, 0.8041], ["O", "4b", 0, 0.5, 0.1534]], "relaxed_in": "r²SCAN", "starting_structure": "a calculated one, made by putting other elements into a structure from the Materials Project or the Crystallography Open Database and relaxing it with the learned potential PET-OMat"}, "ground_state": {"method": "r²SCAN", "program": "dft", "energy_above_hull_meV_per_atom": 19, "magnetic_order": "ferromagnetic", "kind_of_order_is_decided_in_this_method": false}, "notes_on_the_results": {"notes": ["With 2% less and more volume (steps of 0.02 in ln V), and the shape and atoms relaxed, in the same magnetic order, the pressure changes by +2.76 and −2.48 GPa, which is a bulk modulus of 131 GPa. Each 1% of volume changes a by 0.29% and c by 0.41%.", "The integral of the spin density's size, which is 0.30 μB per atom, changes by −0.59% when squeezed and by +0.16% when stretched, so d ln m/d ln V is 0.19. The net moment changes by −0.009 and +0.001 μB per formula unit.", "The remaining notes are on the crystal's structure and ground state.", "The magnetic order is undecided, since the lowest states are too close to rank with confidence.", "The Ru ions lie on a symmetry axis and, by a rough count from the net moment, may have their d level partly filled, and no run started from a Jahn–Teller distortion that alternates from ion to ion. So r²SCAN could have missed a gap that needs such a distortion, or an order of the orbitals or charges.", "The ground state leaves out spin–orbit coupling, which is strong on Ru, and can change or remove the moments, and with them the order and any gap."]}, "run_times": {"this_property": ["r²SCAN relaxation in a fixed cell, 5 runs (7 atoms, 972 k-points, spin-polarised): from 26 s (2 steps) to 47 s (5 steps) on 16 vCPUs (Intel Xeon), summing to 2.9 min."]}}